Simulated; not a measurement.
{"formula": "Mg4ZrN4", "space_group": "P-1", "property": "point defect", "of": {"defect": "Zr on Mg's site", "site": ["Mg", "2i", 0.2402, 0.5535, 0.9287]}, "method": {"name": "HSE06 supercell at one k-point, with the atoms held where r²SCAN left them after a search in PBEsol, and corrected for its size", "program": "VASP 6.6.1, with our DFT code for the band gap and the permittivities, and pydefect 0.10.1 for the correction"}, "notes": ["Only the nearest neighbours are listed, so longer bonds may be left out.", "The remaining notes are on the crystal's structure and ground state.", "The gap in r²SCAN is typically 20 to 30% too narrow, by our tests."], "caution": "Some of these results are doubtful; see the notes after them.", "structure": {"cell": {"a": 5.596, "b": 5.639, "c": 8.385, "alpha": 70.53, "beta": 81.18, "gamma": 67.37}, "sites": [["Mg", "2i", 0.2175, 0.3341, 0.2824], ["Mg", "2i", 0.2402, 0.5535, 0.9287], ["Mg", "2i", 0.2445, 0.9963, 0.0808], ["Mg", "2i", 0.2572, 0.7359, 0.5003], ["Zr", "2i", 0.2306, 0.1092, 0.7172], ["N", "2i", 0.0056, 0.0846, 0.3043], ["N", "2i", 0.0219, 0.3168, 0.8826], ["N", "2i", 0.3465, 0.3388, 0.4947], ["N", "2i", 0.4952, 0.8009, 0.8993]], "relaxed_in": "r²SCAN", "starting_structure": "a calculated one from the Materials Project"}, "values": {"host_band_gap_eV": 2.41, "stable_charges": [2, 1, 0], "further_charges_may_be_stable": true, "transition_levels": [{"charges": "+2/+1", "above_valence_band_eV": 2.31, "below_conduction_band_eV": 0.1, "kind": "shallow donor"}, {"charges": "+1/0", "above_valence_band_eV": 2.38, "below_conduction_band_eV": 0.03, "kind": "shallow donor"}]}, "ground_state": {"method": "r²SCAN", "program": "our DFT code", "energy_above_hull_meV_per_atom": 115, "magnetic_order": "none"}, "notes_on_the_results": {"notes": ["Charges from +2 to 0 were calculated, in a supercell of 72 atoms whose images lie 10.4 Å apart. There, at one mean-value k-point, away from Γ, VASP relaxed twelve defect structures with PBEsol, and then, with r²SCAN, the best at each charge that the defect held. A relaxation stops, often at its first step in the second functional, once it is predicted to gain under 4 meV more in the first or 8 meV in the second, and that gain is counted. One that runs out of steps may have up to 50 meV left. The size correction (after Kumagai and Oba) uses a static permittivity of 12.3 to 16.7 by axis. Of three sites it is on the one that is lowest at a charge of +2, by 0.19 and 0.19 eV in PBEsol. Its other charges were started only there, and on another site its levels may differ. Of the four sites that Mg has, only three were calculated.", "VASP then ran HSE06 on two of the defect's structures and on the perfect cell, with the atoms held. Those are the states that were stable in r²SCAN or might become so, with any other spin that lay lowest in PBEsol but that neither of the two could hold, and the hybrid hasn't tested any other charge. The valence-band top is the perfect cell's highest level, moved by r²SCAN's step from its k-point to the true top, and the gap of 2.4 eV is HSE06's by our DFT code.", "As the Fermi level rises through the gap, the defect's charge goes from +2 to +1, then 0. (+2/+1) is shallow: no deeper state of its electron was found, and a hydrogen-like model with a calculated band mass of 0.38 free-electron masses binds it by roughly 0.1 eV. (+1/0) is shallow: no deeper state of its electron was found, and a hydrogen-like model with a calculated band mass of 0.38 free-electron masses binds it by roughly 0.026 eV. No negative state was found to be stable in the gap.", "Counting from the valence-band top, the study from r²SCAN's energies, in the same gap, has (+2/+1) shallow, about 0.1 eV from the conduction-band bottom by a hydrogen-like model; (+1/0) shallow, about 0.026 eV from the conduction-band bottom by a hydrogen-like model.", "At a charge of +2, it has 5 N at 2.04 to 2.35 Å, where Mg had 5 N at 2.10 to 2.42 Å.", "Where Zr has a partly filled d or f shell, its levels are less sure, since its structures and spins come from semilocal functionals, and a hybrid too can misplace such a shell. No run was made at a negative charge, since the search stops where PBEsol shows no level of the defect's own for more electrons, so such a state isn't ruled out.", "A shallow level's depth isn't the hybrid's own, since the model takes its mass and permittivity from the study in r²SCAN. HSE06 often makes so wide a gap too narrow, by a few tenths of an eV or, in the widest, by over 2 eV, so levels may lie further from one edge or both than is given, and one just inside the true gap may be missed."], "on_the_method": {"known_error": "This sort of defect wasn't checked systematically, but donors' levels deeper than 0.1 eV were 0.3 eV from measured ones on average, and anion vacancies' 0.5 eV."}}, "run_times": {"this_property": ["Our DFT code, r²SCAN single point (18 atoms, 48 k-points): 8 s on 4 vCPUs (AMD EPYC 9R45).", "Our DFT code, HSE06 single point with band energies (18 atoms, 48 k-points, bands at 2 k-points): 1.9 min on 16 vCPUs (AMD EPYC).", "Our DFT code, r²SCAN single point with band energies (18 atoms, 90 k-points, bands at 4 k-points): 8 s on 16 vCPUs (AMD EPYC).", "Our DFT code, r²SCAN DFPT Γ-point phonons, permittivity and Born charges with their ground state (18 atoms, 75 k-points, further k-points of its own for the field's response): 71 s on 16 vCPUs (AMD EPYC).", "pydefect, finite-size charge corrections, 11 runs: 2 to 3 s each on 4 vCPUs, summing to 28 s.", "Its runs, timed or not, include those on the perfect crystal, and the semilocal search for the defect's structures."]}}